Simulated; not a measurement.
{"formula": "BaGeTeO6", "space_group": "P-6c2", "property": "electric field gradients and quadrupole couplings", "method": {"name": "r²SCAN", "program": "dft", "known_error": "In our tests on 74 crystals, 83 quadrupole couplings of various elements lay typically 10% from the measured ones, and within 25% four times in five, though small ones can be far off."}, "notes": ["The gradients are for atoms at rest. Vzz is the tensor's principal value of largest size. A coupling is the size of eQVzz/h, for the isotope's tabulated quadrupole moment Q (Stone, IAEA, INDC(NDS)-0833, 2021).", "Spin–orbit coupling is left out, which can move the gradients at and beside Te. In our tests it moved some heavy elements' by next to nothing, and Bi's in Bi₂Se₃ by over half.", "The remaining notes are on the crystal's structure and ground state.", "The gap in r²SCAN is typically 20 to 30% too narrow, by our tests."], "structure": {"cell": {"a": 5.109, "c": 11.666}, "sites": [["Ba", "2b", 0, 0, 0.25], ["Ge", "2c", "1/3", "2/3", 0], ["Te", "2e", "2/3", "1/3", 0], ["O", "12l", 0.0039, 0.3885, 0.093]], "relaxed_in": "r²SCAN", "starting_structure": "a calculated one from the Open Quantum Materials Database"}, "values": {"sites": {"Ba": {"Vzz_1e21_V_per_m2": -16.0, "asymmetry": 0.0, "isotope": "137Ba", "quadrupole_coupling_size_MHz": 91.3, "highest_NQR_line_MHz": 45.7}, "Ge": {"Vzz_1e21_V_per_m2": 0.84, "asymmetry": 0.0, "isotope": "73Ge", "quadrupole_coupling_size_MHz": 4.0, "highest_NQR_line_MHz": 0.667}, "Te": {"Vzz_1e21_V_per_m2": 2.4, "asymmetry": 0.0}, "O": {"Vzz_1e21_V_per_m2": 10.1, "asymmetry": 0.8, "Vzz_axis": "at 57° to its shortest bond (to Ge)", "isotope": "17O", "quadrupole_coupling_size_MHz": 6.26, "highest_NQR_line_MHz": 1.71}}}, "ground_state": {"method": "r²SCAN", "program": "dft", "energy_above_hull_meV_per_atom": 0, "magnetic_order": "none"}, "notes_on_the_results": {"notes": ["By Löwdin's projections, O's p orbital along the axis of Vzz holds 1.50 electrons, and the two across it 1.77 each on average. These counts move charge from anions to cations, so they compare only between sites with like neighbours, and to about 0.03 electron. They can explain a change of tens of percent in a gradient, but no smaller one."]}, "run_times": {"this_property": ["r²SCAN single point with electric field gradients (18 atoms, 256 k-points): 30 s on 4 vCPUs (AMD EPYC).", "r²SCAN single point (18 atoms, 256 k-points): 19 s on 4 vCPUs (AMD EPYC).", "Together these used 3.3 vCPU-minutes."]}}